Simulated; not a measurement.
{"formula": "Pu2O2BrCl", "space_group": "P4mm", "property": "refractive index and optical absorption", "method": {"name": "r²SCAN+rVV10 by independent particles, moved to HSE06's gap, without excitons, local fields, phonons or spin–orbit coupling", "program": "dft", "known_error": "We have no test on magnets, and in our tests on 54 other crystals with direct gaps over 1.2 eV, it missed the refractive index measured below the gap by 3% on average."}, "notes": ["Spin–orbit coupling, which is left out, splits a partly filled f shell, and may change the gap and this spectrum markedly.", "The onsets share the error of HSE06's gap. We have no test on such magnets, and in our tests on four magnetic dioxides of actinides HSE06 missed the measured gap by 0.3 eV on average.", "The remaining notes are on the crystal's structure and ground state.", "A partly filled 5f shell has several states in r²SCAN, and a calculation can end in one that is up to 0.1 eV per atom above the lowest, with another gap and another ranking of the magnetic orders.", "r²SCAN puts the filled 5f levels of plutonium too high and the empty ones too low, so the real gap may be much wider than r²SCAN's, as it was by 1.5 to 2 eV in our tests of three dioxides.", "The ground state's two gaps alone don't show whether spin–orbit coupling has inverted the bands.", "r²SCAN+rVV10 can choose the wrong magnetic order, or give one to a crystal that really has none."], "caution": "Some of these results are doubtful; see the notes after them.", "structure": {"cell": {"a": 3.991, "c": 7.178}, "sites": [["Pu", "1a", 0, 0, 0], ["Pu", "1b", 0.5, 0.5, 0.3375], ["O", "2c", 0.5, 0, 0.1716], ["Br", "1a", 0, 0, 0.5469], ["Cl", "1b", 0.5, 0.5, 0.8213]], "relaxed_in": "r²SCAN+rVV10", "starting_structure": "a calculated one from the Open Quantum Materials Database"}, "values": {"refractive_index_at_long_wavelengths": 2.13, "electronic_permittivity": 4.55, "refractive_index_at_589_nm": 2.22, "refractive_index_at_589_nm_by_polarisation": {"across c": 2.22, "along c": 2.2}, "birefringence_at_long_wavelengths": 0.065, "birefringence_at_589_nm": 0.106, "abbe_number": null, "onset_of_direct_absorption_at_1_per_μm_eV": 2.66, "onset_above_band_gap_eV": 0.04, "onset_of_direct_absorption_at_10_per_μm_eV": 2.94, "direct_absorption_at_589_nm_per_μm": 0, "efficiency_of_an_ideal_solar_cell_0.5_μm_thick_by_direct_absorption_percent": 9.0}, "ground_state": {"method": "r²SCAN+rVV10", "program": "dft", "energy_above_hull_meV_per_atom": 0, "magnetic_order": "antiferromagnetic"}, "notes_on_the_results": {"notes": ["Every transition is moved up by 2.31 eV, which makes the least direct gap 2.63 eV, as in HSE06. That is also its band gap, to within 0.02 eV.", "The transition across r²SCAN+rVV10's least direct gap is forbidden or nearly so: its Kane energy 2|p|²/m is under 0.01 eV. No transition at that point up to 3.0 eV higher has a mean Kane energy of 1 eV.", "The polarisations' onsets lie close together: their spread, from where one reaches 1 per μm to where all do, is 0.08 eV.", "Up to 10 eV, the mean ε₂, smoothed by 0.1 eV, has peaks of 1.2 at 3.0 eV, 1.5 at 3.5 eV, 1.0 at 4.0 eV and 2.8 at 6.6 eV.", "The mean index rises by 0.1126 from 656 to 486 nm, for an Abbe number of 10.8, which doesn't count, since the crystal absorbs at or near those wavelengths.", "Sunlight (AM1.5G) offers 4.8 mA/cm² above the band gap of 2.62 eV, of which a film 500 nm thick on a mirror, with no reflection at its front, absorbs 4.2. With only the radiative loss of a perfect absorber with that gap, a film's efficiency would be 9.0%. That is as uncertain as the absorption near the edge.", "The shift exceeds the gap that it corrects, so the strength of the absorption near the edge is uncertain. Where that absorption is strong, the index is uncertain too, even at long wavelengths. In a magnet one shift for all transitions is crude, and those within an ion's own shell, which colour many such crystals, are missing. Its magnetic order, with its orbitals, has less symmetry than the given structure, and so adds to any difference between polarisations. Domains, or warmth, would average that part out. With Pu, spin–orbit coupling could lower the edge by anything from almost nothing to about 1.2 eV, and no value from this spectrum is corrected for that. If p, d or f levels of Pu form a band edge, spin–orbit coupling mixes them, which can brighten a weak or forbidden transition, though not one that parity forbids. r²SCAN+rVV10 misplaces the f levels of Pu, so the transitions from or to them are unreliable.", "The order of its spins splits polarisations that the given structure makes alike, so the spread of the onsets is unsure, and the birefringence may owe something to that order.", "The remaining notes are on the crystal's structure and ground state.", "The crystal's strongest bonds, judged by their lengths, formed layers before its relaxation, and now form a three-dimensional network.", "The ground state's moments on plutonium are the spins alone, without the orbital moments that spin–orbit coupling brings. The real moments on plutonium, and their order, may be quite different, or they may vanish.", "In its magnetic order, a distortion shifts atoms by up to 0.06 Å, which is averaged out in the structure that is given."]}, "run_times": {"this_property": ["HSE06 single point with band energies, 2 runs (12 atoms, 36 k-points, bands at 6 k-points, spin-polarised): 11 to 38 min each on 16 vCPUs (Intel Xeon).", "PBEsol+U single point, 2 runs (12 atoms, 12 k-points, spin-polarised): 22 s to 3.1 min each on 4 vCPUs (Intel Xeon).", "PBEsol+U search for the lowest filling of the orbitals (12 atoms, 12 k-points, spin-polarised, light settings): 4.8 min on 4 vCPUs (Intel Xeon).", "r²SCAN+rVV10 single point with independent-particle optics, 2 runs (12 atoms, 288 k-points, spin-polarised): 8.4 min (1 k-point for the optics, 63 empty bands) and 23 min (93 empty bands, k·p interpolation between the k-points) on 16 vCPUs (Intel Xeon).", "Together these used 22 vCPU-hours."]}}